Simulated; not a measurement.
{"formula": "VCo3", "space_group": "P6_3/mmc", "property": "relaxed structure and ground state", "method": {"name": "revPBE+D3", "program": "dft", "in_general": "The crystal is relaxed with density functional theory in a plane-wave PAW code, using revPBE+D3, with spin. That is revPBE, a GGA functional, with the D3(BJ) correction for dispersion forces. DFT starts from a learned potential's guess (PET-MAD or PET-OMat) where that lies near the starting structure, and from the starting structure too where the guess goes far. A few collinear magnetic orders are tried wherever a moment survives, and the relaxation keeps the starting symmetry unless such an order lowers it. All this is at 0 K, for perfectly ordered crystals, without zero-point energy, spin–orbit coupling or a Hubbard U."}, "values": {"volume_Å3_per_atom": 10.37, "density_g_per_cm3": 9.12, "formation_energy_eV_per_atom": -0.206, "band_gap_eV": 0.0, "magnetic_order": "none"}, "structure": {"cell": {"a": 4.903, "c": 11.955}, "sites": [["V", "2b", 0, 0, 0.25], ["V", "4f", "1/3", "2/3", 0.0885], ["Co", "6h", 0.5042, 0.0084, 0.25], ["Co", "12k", 0.1662, 0.3324, 0.5826]], "relaxed_in": "revPBE+D3", "starting_structure": "a calculated one from the Materials Project", "before_relaxation": {"space_group": "P6_3/mmc", "cell": {"a": 4.924, "c": 12.012}, "sites": [["V", "2b", 0, 0, 0.25], ["V", "4f", "1/3", "2/3", 0.089], ["Co", "6h", 0.5047, 0.0094, 0.25], ["Co", "12k", 0.1662, 0.3324, 0.5825]]}}, "notes_on_the_results": {"notes": ["Relaxed VCo₃: space group P6_3/mmc, 24 atoms in the primitive cell, 10.37 Å³ per atom, 9.12 g/cm³", "Neighbours: V1 has 12 Co at 2.45 Å [anticuboctahedron]. V2 has 12 Co (3 at 2.42, 6 at 2.45 and 3 at 2.49 Å) [cuboctahedron]. Co1 has 8 Co (2 at 2.39, 4 at 2.44 and 2 at 2.51 Å) and 4 V (2 at 2.42 and 2 at 2.45 Å) [anticuboctahedron]. Co2 has 8 Co (2 at 2.43, 4 at 2.44 and 2 at 2.46 Å) and 4 V (3 at 2.45 and 1 at 2.49 Å) [cuboctahedron]. The shortest V–V distance is 3.43 Å.", "Formation energy: −0.206 eV per atom, from bcc V (space group Im-3m) and ferromagnetic hcp Co (space group P6_3/mmc).", "Magnetism: no moments. No lower state came from starting with parallel or opposed spins.", "Band gap (revPBE+D3): none, so it is a metal. The density of states at the Fermi level, averaged over about 0.1 eV, is 0.67 per eV per atom."]}, "run_times": {"this_calculation": ["revPBE+D3 single point, 11 runs (24 atoms): from 10 s (147 k-points, light settings) to 38 s (147 k-points, spin-polarised, light settings) on 4 vCPUs (AMD EPYC), summing to 3.9 min.", "revPBE+D3 single point, 4 runs (spin-polarised, light settings): from 14 s (24 atoms, 147 k-points) to 71 s (48 atoms, 96 k-points) on 16 vCPUs (AMD EPYC), summing to 2.2 min.", "revPBE+D3 relaxation (24 atoms, 192 k-points, 6 steps): 14 s on 16 vCPUs (AMD EPYC).", "revPBE+D3 single point with band energies (24 atoms, 256 k-points, bands at 104 k-points): 14 s on 16 vCPUs (AMD EPYC).", "s-dftd3, D3 dispersion energies at several volumes (24 atoms): 1 s on 4 vCPUs (AMD EPYC).", "Together these used 58 vCPU-minutes."]}}